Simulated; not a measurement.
{"formula": "VAgAl2", "space_group": "P4/mmm", "property": "magnetic moments under pressure", "method": {"name": "r²SCAN, from cells of slightly less and more volume with the shape and atoms relaxed, at 0 K", "program": "dft", "known_error": "In our tests of r²SCAN on three strongly magnetic metals, the net moment's fall with pressure was within 12% of the measured one in two of them, but three times too small in YFe₂, and in 29 crystals whose d ln m/d ln V was 1 or more, another meta-GGA found no magnetic order in half, and typically differed by a factor of two in the rest."}, "caution": "The crystal's structure or ground state is in some doubt; see the notes after the results.", "structure": {"cell": {"a": 2.761, "c": 7.983}, "sites": [["V", "1a", 0, 0, 0], ["Ag", "1b", 0, 0, 0.5], ["Al", "2h", 0.5, 0.5, 0.2351]], "relaxed_in": "r²SCAN", "starting_structure": "a calculated one from the Alexandria database"}, "values": {"log_moment_slope_with_log_volume": 8.15, "hydrostatic_bulk_modulus_GPa": 118}, "ground_state": {"method": "r²SCAN", "program": "dft", "energy_above_hull_meV_per_atom": 93, "magnetic_order": "antiferromagnetic"}, "notes_on_the_results": {"notes": ["With 2% less and more volume (steps of 0.02 in ln V), and the shape and atoms relaxed, in the same magnetic order, the pressure changes by +2.48 and −2.25 GPa, which is a bulk modulus of 118 GPa. Each 1% of volume changes a by 0.30% and c by 0.40%.", "The integral of the spin density's size, which is 0.21 μB per atom, changes by −16.86% when squeezed and by +15.75% when stretched, so d ln m/d ln V is 8.15.", "The remaining notes are on the crystal's structure and ground state.", "Only some starts reach its moments, and DFT often gives such a metal moments that the real one lacks, so this one's may not be real."]}, "run_times": {"this_property": ["r²SCAN relaxation in a fixed cell, 7 runs (8 atoms, 800 k-points, spin-polarised): from 7 s (2 steps) to 17 s (1 step) on 16 vCPUs, summing to 81 s."]}}